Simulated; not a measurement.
{"formula": "Pd3Si", "space_group": "Pnma", "property": "Seebeck coefficient against doping and temperature", "of": {"carriers": "holes"}, "method": {"name": "Boltzmann equation at a constant relaxation time, on r²SCAN's bands with spin–orbit coupling", "program": "The DFT code and BoltzTraP2 26.3.1", "known_error": "In our tests on six undoped semimetals at 300 K, it had the wrong sign in four, and missed the measured coefficients by 9 to 177 μV/K. In later tests with the DFT code on ScAs and WSi₂, whose bands overlap by over 1 eV, it had the right signs, and missed their small coefficients by up to 7 μV/K. Our only test on a doped crystal whose bands overlap by over 0.1 eV in r²SCAN was Cu₃SbSe₄, which is really a semiconductor, and there it missed measured coefficients by up to 340 μV/K."}, "notes": ["Each mass is that of one parabolic band with as many holes and the same conductivity or Seebeck coefficient. Those are of the holes alone, and count the undoped crystal's own among them.", "The values without an axis are for grains of all orientations side by side.", "While one sign of carrier conducts, the coefficient depends on how the relaxation time changes with energy, and not on its length. The second set of values has scattering in proportion to the density of states, which in doped crystals missed measurements by more, nearly always falling short, and sometimes had the wrong sign. Among undoped semimetals it had the measured sign in CoSi, NbP, NbAs, TaAs and ScAs, but on r²SCAN's bands not in Fe₂VAl.", "Doping only moves the Fermi level in the static crystal's bands, which is crude at 10²¹ per cm³. Phonon drag and polarons are left out, and whether the crystal can be so doped or so heated isn't calculated."], "caution": "Some of these results are doubtful; see the notes after them.", "structure": {"cell": {"a": 5.829, "b": 7.549, "c": 5.276}, "sites": [["Pd", "4c", 0.0055, 0.25, 0.0973], ["Pd", "8d", 0.1777, 0.0525, 0.6759], ["Si", "4c", 0.393, 0.25, 0.9692]], "relaxed_in": "r²SCAN", "starting_structure": "a calculated one from the Materials Project"}, "values": {"net_doping_per_cm3": [1e+18, 1e+19, 1e+20, 1e+21], "seebeck_coefficient_microvolt_per_K": {"300 K": [-7, -7, -7, 5], "600 K": [-1, -1, 0, 11], "900 K": [4, 4, 5, 15]}, "seebeck_coefficient_with_scattering_by_density_of_states_microvolt_per_K": {"300 K": [-1, -1, -1, 1], "600 K": [2, 2, 1, -3], "900 K": [1, 1, 0, -3]}, "seebeck_coefficient_by_axis_microvolt_per_K": {"a": {"300 K": [-2, -2, -2, 4], "600 K": [0, 0, 1, 7], "900 K": [-1, -1, 0, 6]}, "b": {"300 K": [-8, -8, -8, 5], "600 K": [1, 1, 2, 13], "900 K": [8, 8, 9, 19]}, "c": {"300 K": [-10, -10, -10, 6], "600 K": [-5, -5, -3, 14], "900 K": [1, 1, 3, 17]}}, "conductivity_over_relaxation_time_1e18_per_ohm_m_s": {"300 K": [140, 140, 140, 140], "600 K": [150, 150, 150, 150], "900 K": [150, 150, 150, 160]}, "conductivity_over_relaxation_time_by_axis_1e18_per_ohm_m_s": {"a": {"300 K": [120, 120, 120, 120], "600 K": [120, 120, 120, 120], "900 K": [130, 130, 130, 130]}, "b": {"300 K": [180, 180, 180, 170], "600 K": [180, 180, 180, 190], "900 K": [190, 190, 190, 200]}, "c": {"300 K": [130, 130, 120, 120], "600 K": [130, 130, 130, 130], "900 K": [140, 140, 140, 140]}}, "undoped_seebeck_coefficient_microvolt_per_K": {"300 K": -7, "600 K": -1, "900 K": 4}, "undoped_seebeck_coefficient_with_scattering_by_density_of_states_microvolt_per_K": {"300 K": -1, "600 K": 2, "900 K": 1}, "undoped_seebeck_coefficient_by_axis_microvolt_per_K": {"a": {"300 K": -2, "600 K": 0, "900 K": -1}, "b": {"300 K": -8, "600 K": 1, "900 K": 8}, "c": {"300 K": -10, "600 K": -5, "900 K": 1}}, "undoped_conductivity_over_relaxation_time_1e18_per_ohm_m_s": {"300 K": 140, "600 K": 150, "900 K": 150}, "undoped_conductivity_over_relaxation_time_by_axis_1e18_per_ohm_m_s": {"a": {"300 K": 120, "600 K": 120, "900 K": 130}, "b": {"300 K": 180, "600 K": 180, "900 K": 190}, "c": {"300 K": 130, "600 K": 130, "900 K": 140}}, "undoped_carriers_of_each_sign_per_cm3": {"300 K": 9.6e+20, "600 K": 1.1e+21, "900 K": 1.3e+21}, "fermi_level_below_the_valence_band_top_eV": {"300 K": [0.35, 0.35, 0.35, 0.42], "600 K": [0.35, 0.35, 0.35, 0.41], "900 K": [0.35, 0.35, 0.35, 0.41]}, "conductivity_mass_in_electron_masses": {"300 K": [0.36, 0.36, 0.36, 0.42], "600 K": [0.38, 0.39, 0.39, 0.44], "900 K": [0.43, 0.43, 0.44, 0.49]}, "seebeck_mass_in_electron_masses": {"300 K": [0.88, 0.88, 0.9, 1.3], "600 K": [1.1, 1.1, 1.1, 1.3], "900 K": [1.2, 1.2, 1.2, 1.3]}, "highest_power_factor_over_relaxation_time_1e10_W_per_m_K2_s": {"300 K": 0.39, "600 K": 1.9, "900 K": 3.5}, "doping_at_that_power_factor_per_cm3": {"300 K": 1e+21, "600 K": 1e+21, "900 K": 1e+21}, "seebeck_coefficient_at_that_power_factor_microvolt_per_K": {"300 K": 5, "600 K": 11, "900 K": 15}, "overlap_of_these_bands_eV": 0.74}, "ground_state": {"method": "r²SCAN", "program": "dft", "energy_above_hull_meV_per_atom": 0, "magnetic_order": "none"}, "notes_on_the_results": {"notes": ["The undoped crystal's own electrons and holes change the coefficient by 10 μV/K or more up to 10²¹ per cm³ at 300 K, up to 10²¹ at 600 K and up to 10²¹ at 900 K, and the second set's often at heavier doping and lower temperature too. Those values, of which some even have their sign reversed, hang on the overlap, and on giving electrons and holes the same relaxation time.", "The bands have an overlap of 0.74 eV, against an overlap of 0.71 eV without spin–orbit coupling. A narrow gap or an overlap can change much with the method, and these results with it.", "Within 0.3 eV of their top, the valence bands have maxima at a point near k = (0.43, 0.33, 0) (4 valleys). Here k is in the reciprocal axes of the conventional cell. Valleys with a barrier of under 15 meV between them count as one.", "BoltzTraP2 interpolated the bands from 768 k-points that symmetry leaves distinct, and misses further points in and around the overlap by about 8 meV.", "If the real crystal has a gap, even HSE06 may leave it too narrow or closed, since the structure was relaxed without one, which can move the bonds that set it.", "The undoped values hang on the overlap, and the coefficient above all on the assumption that electrons and holes have the same relaxation time. At 600 K the two sets disagree even in its sign, so the bands alone don't settle it.", "The highest power factor is sought among the dopings of 10¹⁷ to 10²¹ per cm³ that give the coefficient the carriers' own sign, and leave the Fermi level within 0.5 eV of the overlap. At 300, 600 and 900 K it is still rising at one of those limits. At 300, 600 and 900 K its coefficient is under 100 μV/K in size, so the carriers' own conduction of heat would leave a poor thermoelectric.", "The remaining notes are on the crystal's structure and ground state.", "Learned potentials relaxed some other structures of this formula and put them higher, and DFT didn't calculate them, so one may still be lower."]}, "run_times": {"this_property": ["r²SCAN+SOC single point with band energies, 7 runs (16 atoms, 240 k-points): from 47 s (bands at 42 k-points) to 87 s (bands at 127 k-points) on 16 vCPUs (AMD EPYC), summing to 8.4 min.", "BoltzTraP2, band interpolation and Boltzmann transport (16 atoms, 18 bands, 768 irreducible k-points): 23 s on 4 vCPUs (AMD EPYC).", "BoltzTraP2, band interpolation and search for valleys (16 atoms, 18 bands, 768 irreducible k-points): 17 s on 4 vCPUs (AMD EPYC).", "Together these used 2.3 vCPU-hours."]}}